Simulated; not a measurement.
{"title": "The residual resistivity of Co (hcp) with Si on sites of Co, 12.0 for each 100 of all its sites", "composition, at.%": {"Co": 88.0, "Si": 12.0}, "the perfect crystal": "Co (hcp), P6_3/mmc (194)", "series": ["The residual resistivity of Co (hcp) with Si on sites of Co", "The residual resistivity of Co (hcp) with defects, about 12 for each 100 of all the crystal's sites", "The residual resistivity of metals with Si on sites of the host, about 12 for each 100 of all the crystal's sites"], "method": "The Kubo–Greenwood formula, summed by our own script on the levels and velocities of plane-wave PAW DFT in VASP 6.6.1, in PBEsol, r²SCAN and LDA, all on structures that PBEsol relaxed at 400 eV on 2×2×2 k-points. Each method has one self-consistent run on each cell, on 8 other inequivalent k-points, at 400 eV, with a Gaussian smearing of 0.1 eV and the PBE PAW datasets Si and Co. The moments are collinear and began parallel, but were free to turn over, and no other magnetic order was tried. Each spin's resistivity is fitted alone, and the two are combined in parallel, as if no spin flipped. PBEsol comes first, since r²SCAN tends to overestimate metals' moments. A periodic cell conducts perfectly by itself, so each one's conductivity, as a mean over directions, was summed with an added scattering rate η of 0.1 to 0.5 eV (a Lorentzian's half width), and fitted to 1/(ρ + aη) + cη. The result is the cells' mean ρ, and the extrapolation is our own. The atoms are at rest, so it leaves out phonons, as well as grain boundaries, surfaces, spin–orbit coupling and localisation beyond the cell.", "structures found by": "Three supercells of different shapes each had 192 Co sites. In each, 23 random Co atoms were replaced by Si. Each cell was shaken and relaxed on the learned potential PET-MAD, and PBEsol then relaxed its atoms and its cell. The disorder is frozen in, and wasn't annealed. We didn't calculate whether the crystal would hold so much, or would hold it in this form, so a real film may instead have other defects, clusters or a second phase.", "our tests": "We compared about 680 of our results with about 3 defects for each 100 sites, in PBEsol, with the dilute limit by another method and program, which they needn't match exactly. In hosts with ample carriers, about 530 defects with no spin gave a median of 0.99 times that limit, with four fifths between 0.78 and 1.22 times, and all between 0.3 and 2.5. Another 70 weak scatterers, whose limit is under 5 µΩ·cm, gave 0.8 to 2.3 times, and 34 that were run with spin 0.2 to 1.9. In semimetals and other hosts with few carriers, 46 gave 0.1 to 3.3 times. That leaves out the cases that we call unresolved and ten whose guests lay in another place, and no larger amount was compared. The functionals share these errors, so their spread is no bound on them.", "lab check": "This method narrowly passed its lab check on crystals. r²SCAN (or PBEsol, for three with moments) was off by a factor of 1.32 on average, where our limit for passing is 1.35, against the measured residual resistivities of 21 crystals with 2 to 26% of vacancies or solutes. It gave 0.6 to 1.3 times the measured value, but 3.5 times for one nitride whose perfect crystal is unstable. It put in the right order all ten pairs that differ only in amount, and whose measured values differ by over 20%. None had interstitials or exchanged atoms, and none was of NiAl, TiN, Ru, Mo, Rh or Ir.", "doubts": ["Its moments began parallel, and its electrons' spins never flip. Unaligned moments or spin–orbit coupling could raise the value. r²SCAN tends to overestimate metals' moments."], "results": {"PBEsol": {"the residual resistivity, in µΩ·cm": 44.8, "the same from each cell alone, µΩ·cm": [45.9, 42.3, 46.1], "the same from η of 0.2 to 0.6 eV, µΩ·cm": 47.8, "the same for each spin alone, along the starting moments and against them, as a mean over the cells with spin, µΩ·cm": [57, 210], "the same for the perfect crystal, which should give zero, µΩ·cm": 0.3, "the perfect crystal's for each spin alone, µΩ·cm": [0.3, 2.9], "states at the Fermi level, per eV and atom": 0.94, "the perfect crystal's states there": 0.84, "mean and largest size of an atom's moment, μB": [1.18, 1.59], "each cell's net moment and the sum of its atoms' moments' sizes, μB": [[223.6, 226.0], [222.8, 225.2], [223.3, 225.8]]}, "r²SCAN": {"the residual resistivity, in µΩ·cm": 54.6, "the same from each cell alone, µΩ·cm": [52.0, 55.6, 56.0], "the same from η of 0.2 to 0.6 eV, µΩ·cm": 55.5, "the same for each spin alone, along the starting moments and against them, as a mean over the cells with spin, µΩ·cm": [68, 280], "the same for the perfect crystal, which should give zero, µΩ·cm": 0.0, "the perfect crystal's for each spin alone, µΩ·cm": [0.0, 4.2], "states at the Fermi level, per eV and atom": 0.73, "the perfect crystal's states there": 0.76, "mean and largest size of an atom's moment, μB": [1.44, 1.83], "each cell's net moment and the sum of its atoms' moments' sizes, μB": [[274.7, 277.3], [273.3, 276.0], [275.2, 277.8]]}, "LDA": {"the residual resistivity, in µΩ·cm": 46.4, "the same from each cell alone, µΩ·cm": [47.4, 43.9, 47.9], "the same from η of 0.2 to 0.6 eV, µΩ·cm": 51.1, "the same for each spin alone, along the starting moments and against them, as a mean over the cells with spin, µΩ·cm": [61, 200], "the same for the perfect crystal, which should give zero, µΩ·cm": 0.6, "the perfect crystal's for each spin alone, µΩ·cm": [0.9, 2.5], "states at the Fermi level, per eV and atom": 1.0, "the perfect crystal's states there": 0.87, "mean and largest size of an atom's moment, μB": [1.09, 1.52], "each cell's net moment and the sum of its atoms' moments' sizes, μB": [[207.7, 209.7], [206.4, 208.5], [206.3, 208.4]]}}, "the methods' range, as % of their mean": 20, "the resistivity over the number of defects for each 100 of all the sites, µΩ·cm": {"PBEsol": 3.7, "r²SCAN": 4.6, "LDA": 3.9}, "each element's rough share of the states at the Fermi level within the atoms' spheres, in PBEsol, %": {"Co": 99, "Si": 1}, "the relaxed cells, in PBEsol": {"density, g/cm³": 8.91, "the perfect crystal's density, g/cm³": 9.5, "swelling over the perfect crystal with as many sites, % by volume (unsure by 0.5 points or more)": 0.0, "the largest principal strain of any cell against the perfect crystal, at equal volumes, % (unsure by up to 2 points)": 0.4, "rms move of the atoms from their sites, Å": 0.06, "shortest and typical distance from an atom of the first element to the nearest of the second, Å": {"Si–Si": [2.46, 2.65], "Si–Co": [2.28, 2.36], "Co–Co": [2.35, 2.41]}}, "the first cell": {"vectors, Å": [[11.032, 2.12, 3.934], [4.94, -0.004, -11.902], [-2.454, 12.709, 0.011]], "atoms, Å": [["Si", 1.26, 3.42, -2.98], ["Si", 3.77, 3.41, -2.98], ["Si", 5.04, 5.67, -2.99], ["Si", 3.63, 7.86, -2.97], ["Si", 3.65, 7.69, 0.88], ["Si", 8.62, 9.23, -8.87], ["Si", 1.28, 12.02, -3.06], ["Si", 1.25, 11.99, 1.07], ["Si", 6.0, 9.18, -0.98], ["Si", 3.69, 13.4, -0.99], ["Si", 8.61, 13.41, -8.92], ["Si", 11.05, 3.55, -2.97], ["Si", 9.67, 5.5, 0.89], ["Si", 9.82, 6.97, 3.11], ["Si", 8.6, 9.2, -0.99], ["Si", 8.57, 9.24, 2.8], ["Si", 6.14, 12.0, -2.98], ["Si", 12.29, 7.07, -4.99], ["Si", 0.14, 5.76, -2.97], ["Si", 11.19, 9.27, -1.13], ["Si", 12.22, 9.86, -6.97], ["Si", 12.28, 11.39, -4.9], ["Si", -0.12, 11.22, -1.0], ["Co", 4.93, 1.41, -10.92], ["Co", 6.16, 0.7, -8.95], ["Co", 2.45, 2.8, -0.99], ["Co", 6.15, 3.53, -10.95], ["Co", 7.37, 2.83, -8.95], ["Co", 4.94, 5.64, -10.89], ["Co", 6.16, 4.96, -8.94], ["Co", 3.7, 7.76, -10.93], ["Co", 4.92, 7.07, -8.93], ["Co", 3.71, 3.54, -6.94], ["Co", 4.95, 2.82, -4.99], ["Co", 4.91, 2.79, -0.98], ["Co", 3.67, 3.51, 0.98], ["Co", 9.83, 2.83, -8.94], ["Co", 2.48, 5.65, -6.91], ["Co", 3.74, 4.93, -4.98], ["Co", 2.63, 5.6, -2.97], ["Co", 3.69, 4.9, -0.97], ["Co", 2.44, 5.61, 0.96], ["Co", 8.61, 4.94, -8.95], ["Co", 1.27, 7.77, -3.01], ["Co", 2.4, 7.04, -1.02], ["Co", 6.11, 7.75, -10.93], ["Co", 7.39, 7.1, -8.97], ["Co", 0.02, 9.89, -2.98], ["Co", 1.21, 9.14, -0.99], ["Co", 4.94, 9.89, -10.92], ["Co", 6.13, 9.18, -8.92], ["Co", 3.71, 11.99, -10.9], ["Co", 4.93, 11.29, -8.9], ["Co", 6.16, 3.54, -6.96], ["Co", 7.39, 2.83, -4.98], ["Co", 6.17, 3.53, -3.0], ["Co", 7.36, 2.82, -1.01], ["Co", 6.11, 3.52, 0.97], ["Co", 12.28, 2.82, -8.95], ["Co", 4.93, 5.65, -6.95], ["Co", 6.18, 4.95, -5.0], ["Co", 6.15, 4.95, -0.99], ["Co", 4.9, 5.63, 0.97], ["Co", 11.05, 4.96, -8.95], ["Co", 3.71, 7.77, -6.95], ["Co", 4.93, 7.08, -4.97], ["Co", 4.87, 7.04, -1.06], ["Co", 9.82, 7.1, -8.96], ["Co", 2.5, 9.91, -6.91], ["Co", 3.71, 9.2, -4.97], ["Co", 2.44, 9.92, -2.97], ["Co", 3.62, 9.18, -1.0], ["Co", 2.45, 9.82, 1.01], ["Co", 1.25, 12.02, -6.94], ["Co", 2.49, 11.31, -4.99], ["Co", 2.35, 11.29, -0.97], ["Co", 7.39, 11.3, -8.91], ["Co", 2.46, 1.39, -2.98], ["Co", 3.62, 0.61, -0.99], ["Co", 7.37, 1.41, -10.91], ["Co", 6.15, 13.42, -8.9], ["Co", 8.61, 3.53, -6.96], ["Co", 9.84, 2.84, -4.99], ["Co", 8.59, 3.54, -3.0], ["Co", 9.81, 2.83, -1.01], ["Co", 8.55, 3.46, 0.97], ["Co", 9.78, 2.82, 2.95], ["Co", 7.39, 5.66, -6.97], ["Co", 8.62, 4.96, -4.98], ["Co", 7.4, 5.67, -2.99], ["Co", 8.56, 4.95, -1.05], ["Co", 7.31, 5.64, 0.98], ["Co", 8.54, 4.92, 2.97], ["Co", 6.16, 7.76, -6.95], ["Co", 7.4, 7.07, -4.96], ["Co", 6.15, 7.77, -2.99], ["Co", 7.39, 7.11, -0.97], ["Co", 6.16, 7.74, 0.99], ["Co", 7.34, 7.06, 2.97], ["Co", 4.93, 9.89, -6.93], ["Co", 6.16, 9.18, -4.96], ["Co", 4.92, 9.89, -2.99], ["Co", 4.87, 9.83, 1.03], ["Co", 11.09, 9.18, -8.94], ["Co", 3.71, 12.01, -6.94], ["Co", 4.93, 11.31, -4.97], ["Co", 3.71, 12.02, -2.96], ["Co", 4.87, 11.3, -0.97], ["Co", 3.68, 11.99, 0.98], ["Co", 9.84, 11.31, -8.92], ["Co", 4.93, 1.42, -6.96], ["Co", 6.16, 0.71, -4.97], ["Co", 4.94, 1.37, -2.97], ["Co", 4.92, 1.4, 0.99], ["Co", 11.06, 3.54, -6.96], ["Co", 12.29, 2.82, -5.0], ["Co", 12.27, 2.84, -1.01], ["Co", 11.02, 3.5, 0.95], ["Co", 1.2, 0.71, -0.99], ["Co", 9.83, 5.66, -6.97], ["Co", 11.05, 4.95, -4.97], ["Co", 9.81, 5.67, -2.96], ["Co", 11.04, 4.98, -0.99], ["Co", -0.03, 2.81, -1.03], ["Co", 8.6, 7.76, -6.93], ["Co", 9.83, 7.07, -4.96], ["Co", 8.6, 7.78, -2.98], ["Co", 9.88, 7.16, -0.97], ["Co", 8.75, 7.65, 1.11], ["Co", 7.38, 9.89, -6.91], ["Co", 8.61, 9.18, -4.96], ["Co", 7.36, 9.87, -2.97], ["Co", 7.35, 9.83, 0.9], ["Co", 6.16, 12.01, -6.94], ["Co", 7.39, 11.29, -4.97], ["Co", 7.34, 11.28, -1.02], ["Co", 6.13, 11.96, 0.98], ["Co", 7.35, 11.28, 2.94], ["Co", 7.38, 1.42, -6.95], ["Co", 6.16, 13.43, -4.98], ["Co", 7.37, 1.43, -3.01], ["Co", 6.15, 13.39, -0.98], ["Co", 7.35, 1.39, 0.97], ["Co", 6.14, 13.39, 2.96], ["Co", 13.5, 3.52, -6.97], ["Co", 3.7, 0.73, -8.93], ["Co", 13.5, 3.55, -3.01], ["Co", 3.7, 0.73, -5.0], ["Co", 12.28, 5.65, -6.97], ["Co", 13.51, 4.95, -4.98], ["Co", 12.29, 5.67, -2.97], ["Co", 2.48, 2.84, -4.97], ["Co", 11.03, 7.74, -6.97], ["Co", 11.07, 7.77, -3.01], ["Co", 1.27, 4.97, -4.9], ["Co", 1.21, 4.9, -1.07], ["Co", 9.81, 9.89, -6.93], ["Co", 11.07, 9.22, -4.97], ["Co", 9.83, 9.89, -3.0], ["Co", 9.86, 9.88, 0.84], ["Co", -0.05, 7.01, -1.01], ["Co", 8.6, 12.01, -6.92], ["Co", 9.83, 11.29, -4.96], ["Co", 8.6, 12.01, -2.99], ["Co", 9.83, 11.32, -1.04], ["Co", 8.58, 11.97, 0.96], ["Co", -1.26, 9.15, -1.0], ["Co", 9.83, 1.43, -6.93], ["Co", 8.61, 13.42, -4.97], ["Co", 7.39, 14.12, -2.99], ["Co", 8.58, 13.39, -1.0], ["Co", 7.37, 14.11, 0.97], ["Co", 8.53, 13.39, 2.95], ["Co", 14.72, 5.62, -6.92], ["Co", 4.94, 2.83, -8.93], ["Co", 13.49, 7.82, -7.0], ["Co", 3.69, 4.96, -8.94], ["Co", 2.46, 7.11, -8.93], ["Co", 12.32, 9.92, -3.02], ["Co", 2.53, 7.06, -4.98], ["Co", 11.07, 11.99, -6.94], ["Co", 11.03, 12.04, -2.97], ["Co", 1.26, 9.24, -4.96], ["Co", 9.84, 14.11, -6.94], ["Co", 11.05, 13.46, -4.98], ["Co", 9.82, 14.13, -2.99], ["Co", 0.01, 11.31, -4.97], ["Co", 9.82, 14.13, 0.96], ["Co", 13.49, 11.97, -6.96], ["Co", 3.72, 9.18, -8.93], ["Co", 12.3, 14.13, -6.96], ["Co", 2.49, 11.33, -8.92]]}, "run_times": ["relaxations with the learned potential PET-MAD, and not DFT, 4 runs (192 atoms): 23 to 40 s each on 4 vCPUs (AMD EPYC, Intel Xeon).", "PBEsol test for moments, in VASP, 4 runs (192 atoms): 2,437 to 4,139 s each on 32 vCPUs (AMD EPYC).", "PBEsol relaxation, in VASP, 5 runs (192 atoms): 1,166 to 9,697 s each on 32 vCPUs (AMD EPYC).", "r²SCAN single point with optical matrix elements, in VASP, 6 runs (192 atoms): 6,486 to 12,101 s each on 32 vCPUs (AMD EPYC, Intel Xeon).", "PBEsol single point with optical matrix elements, in VASP, 6 runs (192 atoms): 3,436 to 9,891 s each on 32 vCPUs (AMD EPYC, Intel Xeon).", "LDA single point with optical matrix elements, in VASP, 6 runs (192 atoms): 5,804 to 9,658 s each on 32 vCPUs (AMD EPYC, Intel Xeon)."]}